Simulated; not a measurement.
{"fragment": "SiFI3", "formula": "SiFI3", "face": "NiSi₂(111)", "about": "Part of a network of reactions for the thermal atomic layer deposition of NiSi2 on itself. The slab was cut from the crystal at rev-vdW-DF2's lattice (a = 5.437 Å), and is 10.9 Å thick, with its lowest 50% of atoms held and Si outermost. In rev-vdW-DF2 it had the lowest surface energy of 18 endings of 9 low-index faces that aren't polar, each in its smallest cell, at chemical potentials midway between those of the film's equilibria with its two neighbouring solids. In rev-vdW-DF2's tests of this slab with Cl, CO and an adatom, a finer k-mesh than the energies' moved an energy of adsorption by up to 0.02 eV (2.5%), a wider cell (where the site was the same) by 0.009 eV (1.1%), and more held layers by 0.01 eV (1.2%), where the percentages are of those energies' mean size.", "method": "Plane-wave PAW DFT. rev-vdW-DF2 made the structures and vibrations, from starts that learned potentials proposed, and r²SCAN+rVV10, optB88-vdW and RPBE are single points on those structures. optB88-vdW is close kin to rev-vdW-DF2, so their agreement shows little, and RPBE has no dispersion, so it binds large fragments too weakly. A star marks what is adsorbed. Each fragment is alone in its cell on a clean face, where a film that grows is crowded and rough. Energies are electronic, with no zero-point energy unless they say so. The slab is Ni36Si72, with its lowest 54 atoms held, in a cell of 1.15 nm² by 30 Å, with a dipole correction. Its k-mesh is 2×2 shifted for structures and 3×3 shifted for energies, which are extrapolated from a Gaussian smearing of 0.2 eV. Each energy had a search for lower electronic states. rev-vdW-DF2's also tested for a magnet, and the other methods have spin only where it found one. Free molecules and solids were relaxed in rev-vdW-DF2 too, in cells and meshes of their own, and each method has one cutoff for them and the slab. Atoms count as bonded within 1.22 times the sum of their covalent radii plus 0.1 Å, and hollows of different stacking aren't told apart. Wavenumbers are with the slab held still, so by the reduced mass the stretch of a bond to one of its atoms is too low, by up to about half where that atom is much the lighter.", "search": "The learned potential PET-MAD relaxed 112 starts, which were made by bringing the free molecule down onto the face, so a form that lies behind a barrier isn't among them. It then tried 96 changes to the lowest. Another learned potential relaxed 144 more starts. DFT relaxed 5 of the proposed structures.", "known_errors": ["Against 9 binding energies of H, O and small molecules on Ru, Rh and Ir, derived from measurements, the mean absolute error was 0.33 eV (29% of the mean size) in rev-vdW-DF2, 0.49 (43%) in r²SCAN+rVV10, 0.33 (29%) in optB88-vdW and 0.29 (25%) in RPBE. In rev-vdW-DF2, all of them were too strong. RPBE's error is mostly that of NH₃ and two alkanes, which it binds too weakly or not at all. In rev-vdW-DF2, 7 differences between them of over 0.2 eV (0.61 on average) were 25% off, and 100% had the right sign. So rev-vdW-DF2 missed our pass mark (0.2 eV and 25%, with differences under 50% off and 85% right in sign). Trends between faces are barely tested. No measured case had a halogen, a precursor or a large ligand, or was on Mo or a compound.", "A random 75 early fragments were searched again, about three times as hard and from another seed. In rev-vdW-DF2 that found a state over 0.1 eV lower (3% of a mean formation energy) in 6 of them, by at most 0.8 eV. The larger ones among them had had about 50 to 65 starts on PET-MAD, where later ones have 112."], "adsorption_energy_eV": {"reaction": "SiFI3(g) → SiFI3*", "rev-vdW-DF2": -0.67, "r²SCAN+rVV10": -0.67, "optB88-vdW": -0.81, "RPBE": 0.34, "range": "1.15 eV, 185% of their mean size (0.14 eV without RPBE)", "signs": "differ, but only by RPBE's"}, "formation_energy_eV": {"reaction": "HF(g) + SiH4(g) + 3 HI(g) → SiFI3* + 4 H2(g)", "rev-vdW-DF2": -3.84, "r²SCAN+rVV10": -4.0, "optB88-vdW": -4.08, "RPBE": -2.47, "range": "1.61 eV, 45% of their mean size (0.24 eV without RPBE)", "signs": "agree"}, "desorption": {"about": "Whole, by detailed balance with an ideal gas, assuming that every collision sticks with no barrier, on 15 sites a nm². It may react sooner. The adsorbate's atoms vibrate harmonically on a rigid slab, with imaginary modes and those under 50 cm⁻¹ raised to that, which understates the entropy of what is loosely bound.", "°C": [200, 300, 400], "rev-vdW-DF2_zero_point_change_on_adsorbing_eV": 0.01, "free_energy_of_adsorption_at_10_Pa_eV": {"rev-vdW-DF2": [0.68, 0.95, 1.22], "r²SCAN+rVV10": [0.68, 0.95, 1.22], "optB88-vdW": [0.55, 0.81, 1.08]}, "log10_rate_constant_per_s": {"rev-vdW-DF2": [10.9, 11.9, 12.6], "r²SCAN+rVV10": [10.9, 11.9, 12.6], "optB88-vdW": [9.4, 10.7, 11.6], "range": [1.5, 1.2, 1.0]}, "unbound_at_this_structure_or_too_weakly_bound_for_a_rate_in": ["RPBE"]}, "in_rev-vdW-DF2": {"bonded": "no bond to the slab", "bonds_to_the_slab_Å": "none, and the nearest contact is 3.85 Å", "own_bonds_Å": {"F1–Si2": 1.6, "Si2–I3": 2.45, "Si2–I4": 2.45, "Si2–I5": 2.45}, "bader_charge_e": -0.01, "bader_charges_e": {"F1": -0.85, "Si2": 2.13, "I3": -0.43, "I4": -0.43, "I5": -0.43}, "work_function_eV": {"clean": 4.74, "with_it": 4.86}, "largest_move_of_a_slab_atom_Å": 0.01, "wavenumbers_cm-1": "9 14 14 26 26 27 69 69 109 175 175 220 400 400 857", "poses_and_their_eV_above_it_on_the_structures_mesh": [["no bond to the slab", 0.0], ["no bond to the slab", 0.14]], "structure_Å": "F1 0.00 0.00 5.59; Si2 0.00 0.00 3.99; I3 -2.02 1.16 3.23; I4 0.01 -2.33 3.23; I5 2.01 1.17 3.23"}, "run_times": ["a search for a fragment's poses with the learned potential PET-MAD (113 atoms): 626 s on 16 vCPUs (AMD EPYC).", "relaxations with a learned potential, and not DFT (113 atoms): 21 s on one shared H100.", "rev-vdW-DF2 relaxation of a slab, 6 runs (108 to 113 atoms): 33 to 383 s each on 16 vCPUs (AMD EPYC, Intel Xeon).", "rev-vdW-DF2 single point on a slab, with a search for lower electronic states, 3 runs (108 to 113 atoms): 26 to 727 s each on 16 vCPUs (AMD EPYC, Intel Xeon).", "r²SCAN+rVV10 single point on a slab, with a search for lower electronic states, 2 runs (108 to 113 atoms): 154 to 200 s each on 16 vCPUs (AMD EPYC).", "optB88-vdW single point on a slab, with a search for lower electronic states, 2 runs (108 to 113 atoms): 47 to 89 s each on 16 vCPUs (AMD EPYC, Intel Xeon).", "RPBE single point on a slab, with a search for lower electronic states, 2 runs (108 to 113 atoms): 34 to 59 s each on 16 vCPUs (AMD EPYC).", "rev-vdW-DF2 force constants of an adsorbate by finite differences in the DFT code (113 atoms): 411 s on 16 vCPUs (AMD EPYC)."]}